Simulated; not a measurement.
{"formula": "Ag3VSe3S", "space_group": "R3m", "property": "self-trapping of a carrier as a small polaron", "of": {"carrier": "electron"}, "method": {"name": "r²SCAN+rVV10 supercell at one k-point, searched from several distortions in PBEsol, with the carrier's self-interaction avoided by taking its energy from an orbital of the distorted, neutral cell and its forces from a run with a twentieth of it, and corrected for the cell's size", "program": "VASP 6.6.1, with our DFT code for the permittivities, and pydefect 0.10.1 for the correction", "known_error": "In 34 cases in oxides and halides, of which only three were free holes, it agreed with measurement on whether a carrier traps itself."}, "notes": ["A starting distortion around a single atom was calculated for V, and for no other element.", "The remaining notes are on the crystal's structure and ground state.", "r²SCAN+rVV10 puts Cu's and Ag's filled d levels too high, so such a compound's gap is typically 0.6 to 1.1 eV too narrow, and can close."], "values": {"trapping_energy_eV": 0.0}, "structure": {"cell": {"a": 8.378, "c": 10.852}, "sites": [["Ag", "9b", 0.1674, 0.8326, 0], ["V", "3a", 0, 0, 0.1655], ["Se", "9b", 0.1562, 0.8438, 0.2374], ["S", "3a", 0, 0, 0.9614]], "relaxed_in": "r²SCAN+rVV10", "starting_structure": "a calculated one from the Open Quantum Materials Database"}, "ground_state": {"method": "r²SCAN+rVV10", "program": "our DFT code", "energy_above_hull_meV_per_atom": 92, "magnetic_order": "none"}, "notes_on_the_results": {"notes": ["The supercell has 48 atoms, and its images lie 10.3 Å apart. In that cell, at one mean-value k-point, away from Γ, VASP relaxed one starting distortion with PBEsol, and then with r²SCAN+rVV10 the lowest that stayed localised. In r²SCAN+rVV10, at that k-point, the undistorted cell's lowest empty orbital is 86% on V and 9% on Ag, counting only what lies within spheres about the atoms, which would miss much of it if it is s-like.", "No self-trapped electron was found. Held on a row of V atoms, 6.04 Å apart, that runs right through the supercell and its images, it costs 0.02 eV more than a free electron at the conduction-band bottom, and is on the verge of spreading out. So the trapping energy is given as 0, though that cost is within this method's error. A large polaron, wider than the cell, isn't ruled out."]}, "run_times": {"this_property": ["Our DFT code, r²SCAN single point, 2 runs (8 atoms): 10 s (54 k-points) and 15 s (196 k-points) on 4 vCPUs (AMD EPYC).", "Our DFT code, r²SCAN single point with band energies, 3 runs (8 atoms, 108 k-points): from 9 s (bands at 8 k-points) to 44 s (bands at 26 k-points) on 4 vCPUs, summing to 85 s.", "Our DFT code, r²SCAN DFPT Γ-point phonons, permittivity and Born charges with their ground state (8 atoms, 108 k-points, further k-points of its own for the field's response): 53 s on 16 vCPUs (Intel Xeon).", "pydefect, finite-size charge corrections, 2 runs: 2 s each on 4 vCPUs (AMD EPYC)."]}}